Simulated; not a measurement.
{"formula": "Ni7Si8", "space_group": "P2/m", "property": "surface energy and work function", "of": {"face": "(0 0 1)", "terminations": ["Si, with Ni at 0.29 Å, Ni at 1.11 Å, Si at 1.39 Å, Si at 2.60 Å and 2 Ni at 3.44 Å beneath it as cut", "Si, with Ni at 0.67 Å beneath it as cut"]}, "method": {"name": "r²SCAN on a slab", "program": "dft", "known_error": "In our r²SCAN tests, work functions were 0.2 eV too low on average and up to 0.7 (37 faces of 16 crystals), and five elements' mean surface energies within 21% of measurement; compounds' are untested."}, "notes": ["The slab has no spin, so any moment that Ni would take up at the face is left out.", "The surface stress is rough: in our test on one face of a metal, it went from 0.8 to 1.9 N/m with the mesh and the thickness.", "The cut breaks 23.4 Ni–Si (2.28 to 2.60 Å) and 5.8 Ni–Ni (2.44 Å) bonds per nm², for the two new faces together.", "The slab's two sides differ, so its energy and stress are their means, and any pair of numbers is in the order of the terminations.", "The slab is bare and stoichiometric. A learned potential (PET-OMat) chose its cut and starting positions, from which r²SCAN relaxed it, with its middle held. A reconstruction may have been missed, and no other thickness was tried."], "structure": {"cell": {"a": 4.695, "b": 3.648, "c": 10.921, "beta": 101.71}, "sites": [["Ni", "1a", 0, 0, 0], ["Ni", "1d", 0.5, 0, 0], ["Ni", "1f", 0, 0.5, 0.5], ["Ni", "2m", 0.3917, 0, 0.2176], ["Ni", "2n", 0.1303, 0.5, 0.2946], ["Si", "2m", 0.1374, 0, 0.8082], ["Si", "2m", 0.2593, 0, 0.4375], ["Si", "2n", 0.2716, 0.5, 0.0788], ["Si", "2n", 0.3486, 0.5, 0.6783]], "relaxed_in": "r²SCAN", "starting_structure": "a guess, made by putting other elements into another crystal's structure, and relaxing or resizing it with learned potentials", "slab": {"atoms": 15, "thickness_A": 10.7, "surface_cell": {"a": 3.65, "b": 4.7, "gamma": 90.0}}}, "values": {"mean_surface_energy_J_per_m2": 1.57, "work_function_eV": [4.68, 4.57], "mean_tensile_surface_stress_averaged_over_directions_N_per_m": -1.1, "outer_atoms_move_out_from_slab_middle_A": [{"Si": -0.14}, {"Si": -0.36}]}, "ground_state": {"method": "r²SCAN", "program": "dft", "energy_above_hull_meV_per_atom": 50, "magnetic_order": "none"}, "notes_on_the_results": {"notes": ["Another cut of this face gives 1.62 J/m², as the mean of its two sides."]}, "run_times": {"this_property": ["The learned potential PET-OMat, first guess at the structure, which DFT may not use (15 atoms): 13 s on 4 vCPUs (AMD EPYC).", "The learned potential PET-OMat, screening and relaxations of candidate slabs, 3 runs (at most 112 atoms): from 1.7 min (1 face) to 4.8 min (15 faces) on 16 vCPUs (AMD EPYC), summing to 9.3 min.", "r²SCAN relaxation in a fixed cell, 6 runs (cell with vacuum): from 16 s (15 atoms, 80 k-points, 4 steps) to 4.2 min (90 atoms, 20 k-points, 9 steps) on 16 vCPUs (Intel Xeon), summing to 11 min.", "r²SCAN single point, 11 runs: from 21 s (15 atoms, 180 k-points, cell with vacuum) to 3.6 min (90 atoms, 45 k-points, cell with vacuum) on 16 vCPUs (Intel Xeon), summing to 15 min.", "Together these used 9.3 vCPU-hours.", "These runs were for 6 cuts of its faces together."]}}